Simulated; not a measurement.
{"formula": "YAu2Zn", "space_group": "Fm-3m", "property": "Mössbauer parameters", "of": {"nucleus": "197Au"}, "method": {"name": "r²SCAN", "program": "dft", "known_error": "In our tests on ten salts, and no alloy, its splittings missed the measured ones by 0.4 mm/s on average, and by as much where they were small."}, "notes": ["The parameters are for atoms at rest. They are calculated with harder PAW data than usual. Velocities are for the γ ray of 77.3 keV.", "The line was fitted to shifts from −1.47 to +2.45 mm/s, so one outside that range may be further off.", "The values leave out spin–orbit coupling."], "values": {"sites": {"Au": {"isomer_shift_mm_per_s": null, "quadrupole_splitting_mm_per_s": 0}}}, "structure": {"cell": {"a": 6.781}, "sites": [["Y", "4a", 0, 0, 0], ["Au", "8c", 0.25, 0.25, 0.25], ["Zn", "4b", 0.5, 0.5, 0.5]], "relaxed_in": "r²SCAN", "starting_structure": "a guess, made by putting other elements into another crystal's structure, and relaxing or resizing it with learned potentials"}, "ground_state": {"method": "r²SCAN", "program": "dft", "energy_above_hull_meV_per_atom": 73, "magnetic_order": "none"}, "notes_on_the_results": {"notes": ["At Au the isomer shift comes out as +5.45 mm/s.", "By Löwdin's projections, Au's d orbitals hold 9.67 electrons. These counts move charge from anions to cations, so they compare only between sites with like neighbours, and to about 0.03 electron.", "The isomer shift is against a source in Pt, from the density at the nucleus by a straight line that is fitted to the measured shifts of 12 sites. It misses those by nearly a fifth of their range, so the shift isn't given as a value."]}, "run_times": {"this_property": ["r²SCAN single point with electric field gradients, 2 runs (4 atoms, 800 eV cutoff): 25 s (17×17×17 k-mesh) and 52 s (23×23×23 k-mesh) on 4 vCPUs (Intel Xeon).", "r²SCAN single point (4 atoms, 14×14×14 k-mesh): 8 s on 4 vCPUs (Intel Xeon).", "Together these used 5.7 vCPU-minutes."]}}